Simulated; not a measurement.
{"formula": "Ta6Fe5Rh", "space_group": "Immm", "property": "Bader charges", "method": {"name": "r²SCAN, with Bader's analysis of the density", "program": "our DFT code", "known_error": "In our tests on over 100 crystals, our DFT code's and VASP's mean charges of an element differed by 0.01 e in the median, and by about 0.3 e at most, in perchlorates, where our DFT code's match a calculation with all the electrons."}, "notes": ["Sites are numbered by element in the order of the structure's list, and are given only where an element's atoms differ by 0.05 e or more.", "A Bader charge is not an oxidation state: in a salt it's usually smaller, and in an alloy it also counts how the atoms share the space.", "Our own script averages the atoms' charges, and gives any maximum of the density on a bond between two like atoms of a non-metal or metalloid to those atoms.", "Electrons between the atoms, as in an electride, count as an atom's unless the density has a maximum there.", "The values leave out spin–orbit coupling.", "The remaining notes are on the crystal's structure and ground state.", "r²SCAN puts the magnetic metals Cr, Fe and Co too low in energy beside many of their compounds, so one that has been made can seem unstable, most of all where that element is among its competing phases.", "r²SCAN can give a metal moments that are too large, or that the real one lacks, and can choose the wrong order."], "structure": {"cell": {"a": 4.361, "b": 6.187, "c": 13.065}, "sites": [["Ta", "4g", 0, 0.2416, 0], ["Ta", "8l", 0, 0.2543, 0.3297], ["Fe", "2b", 0, 0.5, 0.5], ["Fe", "4i", 0, 0, 0.1656], ["Fe", "4j", 0.5, 0, 0.3352], ["Rh", "2c", 0.5, 0.5, 0]], "relaxed_in": "r²SCAN", "starting_structure": "a calculated one from the Alexandria database"}, "values": {"mean_charges_e": {"Ta": 0.88, "Fe": -0.75, "Rh": -1.54}, "charges_of_unlike_sites_e": {"Ta1": 0.93, "Ta2": 0.86, "Fe1": -0.72, "Fe2": -0.79, "Fe3": -0.72}, "mean_basin_volumes_Å3": {"Ta": 14.6, "Fe": 13.9, "Rh": 18.7}}, "ground_state": {"method": "r²SCAN", "program": "our DFT code", "energy_above_hull_meV_per_atom": 73, "magnetic_order": "ferromagnetic"}, "run_times": {"this_property": ["Our DFT code, r²SCAN single point with Bader charges (12 atoms, 480 k-points, spin-polarised): 52 s on 16 vCPUs (Intel Xeon)."]}}